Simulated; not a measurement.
{"material": "amorphous SiO₂/largely crystalline HfO₂ with an oxide layer of 50% Ra and 50% Zr", "family": "dipole layers between amorphous silica and largely crystalline hafnia", "design": {"dopant": "Zr", "codopant": "Ra", "share": 50}, "added_cations_1e14_per_cm2": {"Ra": 3.63, "Zr": 3.63}, "method": "Learned potentials made this structure. NEP89 quenched the two films, and PET-MAD relaxed them, and then, with every mass set to 25 u, melted the middle of the stack at 5000 K, held it at 3200 K for 4.5 ps, cooled it to 1400 K in 9 ps and then to 100 K, and relaxed it. r²SCAN at 500 eV (PAW, Γ point, dipole correction) then relaxed it for up to 12 steps, towards 0.12 eV/Å. Atoms tagged 0 stayed where the potentials put them, and those tagged 2 moved as one body. The undoped stacks' and crystalline oxides' values were calculated beforehand in the DFT code, with the same PAW files. A threshold shift is the vacuum step of a blank, which is the same stack with a layer of HfO₂, less this stack's.", "check_against_measurements": "This method missed its check: for six elements, differences between mean shifts were 0.32 V off, where 0.25 was allowed and predicting no change gives 0.44. That supports a large change's direction, and not its size. The other quantities are unchecked. No measured shift was compared for Ra. No measured shift was compared for Zr.", "limits": "There is no silicon channel, gate metal or fixed charge, and the layer was put at the interface by hand. The potentials have no explicit long-range electrostatics. PET-MAD's energies favour large dipoles more than r²SCAN's do, so it probably exaggerates differences between layers. The slab's free faces can set its gap. The melt's height is fixed by an assumed volume for each oxide, which the added thickness mostly repeats.", "note": "This is one small glass. Its step scatters from glass to glass by 0.6 to 1.2 V, depending on the layer, so only the mean of many is a prediction. A state's shares are as the DFT code divides it among the atoms, and another division would give other shares.", "zero_of_the_shifts": "The blank only adds HfO₂ to HfO₂, which should shift nothing, yet its vacuum step lies 0.26 ± 0.05 V from that of the stack with no layer, for an unknown cause. So the zero of these shifts is unsure by about that much, and those from the blank were mostly more negative than the measured ones.", "threshold_shift_of_all_cells_V": {"mean": -0.737, "standard_error": 0.071, "cells": 128, "mean_from_the_stack_with_no_layer": -0.472}, "r2SCAN": {"vacuum_step_hafnia_less_silica_eV": -1.104, "slab_gap_eV": 3.435, "highest_filled_state_shares": {"O": 0.93, "Si": 0.01, "Hf": 0.03, "Ra": 0.01, "Zr": 0.03}, "lowest_empty_state_shares": {"O": 0.4, "Si": 0.0, "Hf": 0.6, "Ra": 0.0, "Zr": 0.0}, "threshold_shift_V": 0.33, "largest_force_left_eV_per_angstrom": 0.096, "dopants": {"Ra": {"effective_coordination_number": 7.79, "oxygen_bond_angstrom": 2.884, "share_of_its_oxygens_on_Si": 0.2, "share_of_its_oxygens_on_Hf": 0.76}, "Zr": {"effective_coordination_number": 4.02, "oxygen_bond_angstrom": 2.001, "share_of_its_oxygens_on_Si": 0.33, "share_of_its_oxygens_on_Hf": 0.47}}, "Si_O_Si_bridges": 44, "oxygens_on_one_Si": 8, "O_O_bonds": 0}, "structure_from_the_learned_potentials": {"cell_angstrom": [10.5, 10.5, 30.0], "elements": "O O O O O O Si O O O O Si O Si O O O O O O Si Si O O O Si O O Si Si O O Si O O O Si Si O O O Si O Si O Si O O O O O Si Si Si O O Si Si O Si O Si O Si O O O Si O O O Si O O O Hf O O O Hf Hf Hf O O O Hf Hf O O O O O O O O O O O Hf O O Hf O Hf O Hf O O Hf Hf O O Hf O O Hf Hf Hf O O O O O Hf Hf Hf O O O O O O Hf O O O Hf Hf O O Hf Hf O O Ra O Ra O O Zr O Zr Ra Zr O O O O Ra O O O Zr O", "tags": "10001101011011010100010001101011110100110100101110011000110110110010001012112222121121221212222111111221211221212112211222212111121221121112221211111111111111111111", "positions_angstrom": [[2.39, 3.867, 14.242], [0.661, 9.747, 8.431], [6.392, 0.08, 6.166], [7.056, 6.276, 8.056], [6.75, 0.433, 15.966], [6.579, 4.347, 9.853], [3.548, 4.322, 8.678], [1.556, 8.099, 13.464], [1.014, 5.761, 5.808], [1.408, 9.696, 11.161], [5.434, 8.341, 15.43], [2.032, 4.522, 6.107], [1.038, 6.248, 10.561], [6.815, 9.544, 10.245], [0.21, 8.219, 6.313], [8.641, 2.068, 9.661], [8.786, 9.761, 7.156], [3.534, 5.447, 9.804], [6.623, 9.384, 8.58], [3.448, 2.837, 9.325], [7.683, 5.137, 8.987], [4.38, 8.351, 11.942], [4.848, 4.446, 7.708], [6.923, 8.059, 6.231], [3.56, 4.6, 5.455], [10.391, 5.572, 9.618], [3.219, 7.695, 10.999], [0.083, 6.417, 8.219], [1.494, 10.443, 9.696], [8.781, 2.547, 8.18], [8.07, 8.826, 11.027], [2.756, 5.394, 12.289], [1.924, 9.558, 12.722], [5.458, 9.009, 10.937], [0.452, 0.403, 6.053], [1.227, 3.225, 12.07], [10.4, 6.648, 6.609], [6.131, 1.59, 6.733], [0.1, 3.944, 9.912], [7.431, 8.139, 13.596], [1.228, 3.154, 5.658], [1.605, 4.485, 12.978], [7.602, 1.926, 7.293], [0.953, 1.858, 6.619], [9.005, 10.137, 13.405], [5.069, 4.354, 6.102], [8.82, 5.786, 9.99], [7.067, 0.561, 10.849], [4.943, 3.551, 11.81], [2.431, 1.623, 7.228], [10.278, 2.245, 7.673], [0.299, 2.623, 10.875], [8.136, 1.737, 11.143], [3.51, 1.493, 8.421], [5.62, 2.829, 5.782], [5.017, 1.381, 7.887], [8.528, 8.765, 12.613], [6.409, 4.118, 11.447], [8.871, 6.285, 6.123], [2.629, 6.218, 10.876], [0.969, 1.454, 10.002], [7.275, 6.494, 6.464], [6.8, 5.455, 12.216], [0.216, 7.164, 13.709], [2.263, 4.556, 7.719], [8.531, 4.134, 8.048], [6.987, 6.284, 17.248], [10.399, 9.663, 6.985], [6.222, 5.468, 5.709], [3.064, 0.186, 9.23], [9.742, 7.689, 12.557], [7.186, 9.444, 7.045], [2.156, 6.581, 18.782], [3.928, 10.26, 24.533], [3.699, 9.029, 20.182], [9.407, 8.126, 20.33], [9.164, 2.614, 22.531], [7.424, 7.82, 24.487], [7.43, 10.263, 24.535], [5.675, 3.861, 24.115], [5.711, 2.523, 20.373], [7.427, 1.203, 23.01], [10.223, 7.069, 15.223], [7.419, 1.504, 20.912], [3.926, 2.568, 24.482], [0.075, 0.241, 18.583], [3.93, 6.448, 23.009], [9.177, 0.084, 22.721], [7.999, 5.293, 14.791], [3.925, 5.011, 24.541], [2.138, 0.965, 18.861], [2.17, 2.607, 22.53], [0.43, 5.007, 24.545], [9.172, 7.861, 22.53], [5.679, 0.085, 22.718], [9.433, 6.929, 18.722], [5.283, 1.704, 18.612], [0.433, 5.493, 13.473], [2.274, 2.334, 20.402], [0.409, 6.739, 20.901], [1.007, 5.008, 16.726], [5.68, 9.113, 24.107], [5.673, 2.611, 22.527], [3.687, 5.17, 19.212], [7.425, 5.012, 24.545], [9.046, 2.659, 20.328], [4.018, 3.692, 20.484], [0.42, 2.565, 24.486], [9.174, 3.862, 24.12], [5.499, 7.799, 20.336], [5.679, 5.332, 22.725], [3.991, 1.194, 20.842], [7.427, 6.451, 23.015], [10.487, 0.17, 16.483], [1.362, 0.257, 13.675], [2.181, 9.11, 24.108], [0.431, 6.445, 23.013], [6.502, 6.391, 13.893], [1.762, 3.926, 19.262], [2.186, 7.857, 22.523], [7.42, 2.569, 24.488], [3.934, 7.818, 24.481], [9.179, 5.335, 22.733], [2.118, 7.83, 20.429], [3.927, 1.199, 23.008], [0.318, 5.327, 18.616], [0.742, 9.209, 19.964], [4.587, 1.846, 14.669], [0.372, 1.624, 20.85], [0.436, 7.816, 24.479], [3.856, 10.287, 16.925], [2.179, 5.329, 22.723], [9.178, 9.114, 24.113], [9.65, 1.822, 11.807], [7.522, 7.093, 20.624], [0.428, 10.256, 24.538], [7.662, 5.664, 18.888], [4.292, 10.483, 18.862], [3.791, 6.602, 20.932], [2.175, 0.081, 22.719], [0.426, 1.197, 23.012], [2.176, 3.861, 24.115], [5.876, 9.211, 18.995], [5.68, 7.86, 22.523], [7.947, 8.566, 16.654], [9.087, 4.668, 17.443], [3.42, 6.734, 15.962], [4.856, 7.264, 12.984], [5.528, 6.099, 19.288], [4.315, 3.486, 13.665], [7.09, 3.733, 19.492], [10.169, 0.824, 14.592], [2.259, 2.587, 16.613], [9.769, 4.859, 15.554], [5.179, 4.911, 14.663], [3.578, 9.575, 12.77], [3.998, 4.506, 17.416], [7.397, 2.915, 11.927], [6.642, 3.137, 16.62], [9.545, 4.517, 19.99], [8.965, 9.637, 19.085], [10.06, 2.781, 15.003], [5.096, 10.283, 15.357], [9.58, 1.911, 18.58]]}, "structure_after_r2SCAN": {"cell_angstrom": [10.5, 10.5, 30.0], "elements": "O O O O O O Si O O O O Si O Si O O O O O O Si Si O O O Si O O Si Si O O Si O O O Si Si O O O Si O Si O Si O O O O O Si Si Si O O Si Si O Si O Si O Si O O O Si O O O Si O O O Hf O O O Hf Hf Hf O O O Hf Hf O O O O O O O O O O O Hf O O Hf O Hf O Hf O O Hf Hf O O Hf O O Hf Hf Hf O O O O O Hf Hf Hf O O O O O O Hf O O O Hf Hf O O Hf Hf O O Ra O Ra O O Zr O Zr Ra Zr O O O O Ra O O O Zr O", "tags": "10001101011011010100010001101011110100110100101110011000110110110010001012112222121121221212222111111221211221212112211222212111121221121112221211111111111111111111", "positions_angstrom": [[2.182, 4.055, 14.177], [0.661, 9.747, 8.431], [6.392, 0.08, 6.166], [7.056, 6.276, 8.056], [6.337, 0.363, 15.413], [6.599, 4.345, 9.851], [3.548, 4.322, 8.678], [1.46, 7.966, 13.313], [1.014, 5.761, 5.808], [1.361, 9.657, 11.096], [5.115, 8.249, 15.127], [2.032, 4.522, 6.107], [1.024, 6.272, 10.508], [6.703, 9.579, 10.223], [0.21, 8.219, 6.313], [8.687, 2.068, 9.667], [8.786, 9.761, 7.156], [3.547, 5.491, 9.749], [6.623, 9.384, 8.58], [3.448, 2.837, 9.325], [7.683, 5.137, 8.987], [4.328, 8.331, 11.859], [4.848, 4.446, 7.708], [6.923, 8.059, 6.231], [3.56, 4.6, 5.455], [10.369, 5.574, 9.612], [3.147, 7.739, 10.898], [0.083, 6.417, 8.219], [1.493, 10.438, 9.673], [8.781, 2.547, 8.18], [7.838, 8.724, 10.982], [2.699, 5.367, 12.178], [1.824, 9.456, 12.651], [5.292, 9.173, 10.88], [0.452, 0.403, 6.053], [1.276, 3.149, 11.988], [10.4, 6.648, 6.609], [6.131, 1.59, 6.733], [0.083, 3.948, 9.912], [7.417, 7.961, 13.604], [1.228, 3.154, 5.658], [1.471, 4.507, 12.825], [7.602, 1.926, 7.293], [0.953, 1.858, 6.619], [8.758, 10.115, 13.225], [5.069, 4.354, 6.102], [8.811, 5.802, 9.982], [7.054, 0.579, 10.796], [4.927, 3.494, 11.668], [2.431, 1.623, 7.228], [10.278, 2.245, 7.673], [0.27, 2.592, 10.831], [8.111, 1.75, 11.136], [3.51, 1.493, 8.421], [5.62, 2.829, 5.782], [5.017, 1.381, 7.887], [8.348, 8.675, 12.534], [6.386, 4.154, 11.464], [8.871, 6.285, 6.123], [2.61, 6.244, 10.802], [0.951, 1.44, 9.954], [7.275, 6.494, 6.464], [6.658, 5.48, 12.254], [0.051, 7.097, 13.466], [2.263, 4.556, 7.719], [8.531, 4.134, 8.048], [6.672, 6.271, 16.49], [10.399, 9.663, 6.985], [6.222, 5.468, 5.709], [3.064, 0.186, 9.23], [9.671, 7.765, 12.325], [7.186, 9.444, 7.045], [1.831, 6.583, 18.353], [3.561, 10.243, 24.082], [3.353, 9.002, 19.739], [9.024, 8.082, 19.902], [8.798, 2.596, 22.08], [7.058, 7.803, 24.036], [7.063, 10.246, 24.085], [5.309, 3.844, 23.664], [5.361, 2.524, 19.894], [7.06, 1.185, 22.56], [10.028, 6.943, 14.954], [7.034, 1.508, 20.478], [3.559, 2.55, 24.032], [-0.28, 0.279, 18.319], [3.564, 6.43, 22.559], [8.811, 0.066, 22.271], [7.789, 4.968, 14.503], [3.558, 4.993, 24.09], [1.8, 0.942, 18.495], [1.804, 2.59, 22.079], [0.064, 4.99, 24.094], [8.806, 7.844, 22.079], [5.313, 0.067, 22.267], [9.0, 6.941, 18.265], [4.963, 1.645, 18.172], [0.2, 5.454, 13.092], [1.93, 2.329, 19.984], [0.062, 6.692, 20.436], [0.706, 4.923, 16.484], [5.313, 9.095, 23.657], [5.306, 2.593, 22.076], [3.334, 5.141, 18.791], [7.059, 4.995, 24.094], [8.64, 2.684, 19.879], [3.687, 3.679, 20.077], [0.054, 2.548, 24.035], [8.808, 3.845, 23.669], [5.157, 7.786, 19.862], [5.312, 5.314, 22.275], [3.65, 1.181, 20.411], [7.06, 6.433, 22.564], [10.154, 0.111, 16.232], [1.226, 0.124, 13.591], [1.814, 9.092, 23.657], [0.064, 6.427, 22.562], [6.309, 6.333, 14.089], [1.414, 3.955, 18.955], [1.82, 7.839, 22.072], [7.053, 2.552, 24.037], [3.568, 7.801, 24.03], [8.812, 5.318, 22.282], [1.778, 7.813, 19.981], [3.56, 1.181, 22.557], [-0.034, 5.334, 18.296], [0.391, 9.156, 19.537], [4.177, 1.813, 14.394], [-0.008, 1.571, 20.374], [0.069, 7.798, 24.029], [3.445, 10.21, 16.529], [1.812, 5.312, 22.272], [8.811, 9.096, 23.662], [9.641, 1.795, 11.805], [7.137, 7.061, 20.175], [0.062, 10.239, 24.088], [7.263, 5.684, 18.231], [3.935, 10.457, 18.432], [3.474, 6.574, 20.494], [1.809, 0.064, 22.268], [0.06, 1.18, 22.562], [1.81, 3.844, 23.665], [5.542, 9.213, 18.553], [5.313, 7.842, 22.072], [7.661, 8.808, 16.361], [8.742, 4.649, 17.106], [2.983, 6.603, 15.611], [4.829, 7.194, 12.797], [5.154, 6.196, 18.674], [4.051, 3.476, 13.42], [6.715, 3.777, 19.033], [9.976, 0.779, 14.34], [2.051, 2.472, 16.285], [9.55, 4.745, 15.238], [4.951, 4.787, 14.493], [3.484, 9.503, 12.769], [3.71, 4.371, 17.098], [7.401, 2.936, 11.918], [6.396, 2.932, 16.181], [9.191, 4.513, 19.636], [8.594, 9.691, 18.832], [9.919, 2.714, 14.733], [4.657, 10.15, 14.925], [9.128, 1.902, 18.157]]}, "run_times": ["melt and quench of 2 cells with the learned potential PET-MAD, 64 runs (164 atoms): 1,951 to 5,797 s each on 4 vCPUs (AMD EPYC, Intel Xeon).", "r²SCAN relaxation, 128 runs (164 atoms): 260 to 1,866 s each on 16 vCPUs (AMD EPYC, Intel Xeon).", "HSE06 single point, 4 runs (164 atoms): 632 to 1,075 s each on 16 vCPUs (AMD EPYC, Intel Xeon)."]}